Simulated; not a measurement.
{"formula": "BaTiP2S8", "space_group": "P-3", "property": "band gap under pressure", "method": {"name": "r²SCAN, from cells of slightly less and more volume with the shape and atoms relaxed, at 0 K", "program": "dft", "known_error": "In our tests of r²SCAN on nine mostly stiff crystals without moments, the gap's dE/d ln V was on average 1.0 eV from the measured one and its dE/dP 7 meV per GPa, though a soft crystal's error per GPa can be many times that."}, "caution": "Some of these results are doubtful; see the notes after them.", "values": {"gap_slope_with_pressure_meV_per_GPa": -11.1, "gap_slope_with_log_volume_eV": 0.4, "least_direct_gap_slope_with_log_volume_eV": 0.39, "hydrostatic_bulk_modulus_GPa": 35.6}, "structure": {"cell": {"a": 5.967, "c": 8.64}, "sites": [["Ba", "1a", 0, 0, 0], ["Ti", "1b", 0, 0, 0.5], ["P", "2d", "1/3", "2/3", 0.2654], ["S", "2d", "1/3", "2/3", 0.0348], ["S", "6g", 0.0023, 0.3305, 0.3336]], "relaxed_in": "r²SCAN", "starting_structure": "a calculated one from the Alexandria database"}, "ground_state": {"method": "r²SCAN", "program": "dft", "energy_above_hull_meV_per_atom": 80, "band_gap_eV": 0.96, "magnetic_order": "none"}, "notes_on_the_results": {"notes": ["With 2% less and more volume (steps of 0.02 in ln V), and the shape and atoms relaxed, the pressure changes by +0.76 and −0.67 GPa, which is a bulk modulus of 35.6 GPa. Each 1% of volume changes a by 0.25% and c by 0.49%.", "The r²SCAN gap changes by −7 meV when squeezed and by +9 meV when stretched, so dE/d ln V is 0.40 eV and dE/dP is −11.1 meV per GPa.", "The least direct gap changes by −7 meV when squeezed and by +9 meV when stretched, so its dE/d ln V is 0.39 eV and its dE/dP is −11.0 meV per GPa.", "A slope of under 1 eV in the volume is within the method's error, so even its sign is unsure.", "The remaining notes are on the crystal's structure and ground state.", "At its size, the gap in r²SCAN is typically 20 to 40% too narrow, by our tests, and can be under half the real one."]}, "run_times": {"this_property": ["r²SCAN relaxation in a fixed cell, 7 runs (12 atoms, 192 k-points): from 6 s (1 step) to 13 s (6 steps) on 16 vCPUs (AMD EPYC), summing to 70 s.", "r²SCAN single point with band energies, 3 runs (12 atoms, 81 k-points): from 10 s (bands at 41 k-points) to 11 s (bands at 42 k-points) on 4 vCPUs (AMD EPYC), summing to 32 s.", "Together these used 21 vCPU-minutes."]}}